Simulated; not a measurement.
{"formula": "Zr2NbMn9", "space_group": "R-3m", "property": "magnetic moments under pressure", "method": {"name": "r²SCAN, from cells of slightly less and more volume with the shape and atoms relaxed, at 0 K", "program": "dft", "known_error": "In our tests of r²SCAN on three strongly magnetic metals, the net moment's fall with pressure was within 12% of the measured one in two of them, but three times too small in YFe₂, and in 29 crystals whose d ln m/d ln V was 1 or more, another meta-GGA found no magnetic order in half, and typically differed by a factor of two in the rest."}, "notes": ["r²SCAN can give V, Cr or Mn moments that are too large, or that the real metal lacks, and may then make it far too soft. In one test, on ten metals in which a third or more of the atoms were of those elements and had at least 1 μB, three bulk moduli were 24 to 43% below the measured ones, and the rest within 18%.", "The remaining notes are on the crystal's structure and ground state.", "r²SCAN can give a metal moments that are too large, or that the real one lacks, and can choose the wrong order.", "r²SCAN's large moments on Mn made several metals' volumes over 5% too large in our tests."], "caution": "The crystal's structure or ground state is in some doubt; see the notes after the results.", "values": {"log_moment_slope_with_log_volume": 1.26, "hydrostatic_bulk_modulus_GPa": 82.8}, "structure": {"cell": {"a": 5.153, "c": 24.403}, "sites": [["Zr", "6c", 0, 0, 0.1383], ["Nb", "3a", 0, 0, 0], ["Mn", "3b", 0, 0, 0.5], ["Mn", "6c", 0, 0, 0.3361], ["Mn", "18h", 0.1622, 0.8378, 0.2497]], "relaxed_in": "r²SCAN", "starting_structure": "a calculated one from the Alexandria database"}, "ground_state": {"method": "r²SCAN", "program": "dft", "energy_above_hull_meV_per_atom": 112, "magnetic_order": "antiferromagnetic"}, "notes_on_the_results": {"notes": ["With 2% less and more volume (steps of 0.02 in ln V), and the shape and atoms relaxed, in the same magnetic order, the pressure changes by +1.70 and −1.61 GPa, which is a bulk modulus of 82.8 GPa. Each 1% of volume changes a by 0.35% and c by 0.30%.", "The integral of the spin density's size, which is 2.66 μB per atom, changes by −2.60% when squeezed and by +2.44% when stretched, so d ln m/d ln V is 1.26.", "The remaining notes are on the crystal's structure and ground state.", "In its magnetic order, a distortion strains the crystal by up to 1.9% and shifts atoms by up to 0.09 Å, which is averaged out in the structure that is given."]}, "run_times": {"this_property": ["r²SCAN relaxation in a fixed cell, 7 runs (24 atoms, 270 k-points, spin-polarised): from 3.6 min (1 step) to 10 min (6 steps) on 16 vCPUs (Intel Xeon), summing to 45 min."]}}